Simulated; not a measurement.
{"formula": "Ag2CuSbSe4", "space_group": "I-42m", "property": "band gap", "method": {"name": "HSE06, without phonons or spin–orbit coupling, but for the values that name the coupling", "program": "dft", "known_error": "In our tests HSE06 closed several narrow gaps, of up to 0.3 eV, and an optical one of 0.75 eV. A zero can also be false where the real crystal has a lower symmetry."}, "notes": ["The calculation keeps the crystal's symmetry, so it could miss a gap that needs orbitals or charges to order, or atoms to pair.", "The remaining notes are on the crystal's structure and ground state.", "r²SCAN+rVV10 puts Cu's and Ag's filled d levels too high, so such a compound's gap is typically 0.6 to 1.1 eV too narrow, and can close."], "structure": {"cell": {"a": 5.712, "c": 12.421}, "sites": [["Ag", "4d", 0, 0.5, 0.25], ["Cu", "2a", 0, 0, 0], ["Sb", "2b", 0, 0, 0.5], ["Se", "8i", 0.2375, 0.2375, 0.1165]], "relaxed_in": "r²SCAN+rVV10", "starting_structure": "a calculated one from the Alexandria database"}, "values": {"band_gap_eV": 0.0, "band_gap_with_spin_orbit_eV": 0.0}, "ground_state": {"method": "r²SCAN+rVV10", "program": "dft", "energy_above_hull_meV_per_atom": 58, "band_gap_eV": 0.0, "band_gap_with_spin_orbit_eV": 0.0, "magnetic_order": "none"}, "notes_on_the_results": {"notes": ["The bands touch, cross or nearly do, so any gap is under 0.05 eV.", "The band edges aren't followed once the gap has closed, so how far the bands overlap or have crossed is unknown.", "When HSE06 is made self-consistent with spin–orbit coupling, any gap is still under 0.05 eV."]}, "run_times": {"this_property": ["HSE06 single point with band energies (8 atoms, 75 k-points, bands at 3 k-points): 68 s on 16 vCPUs (AMD EPYC).", "HSE06 single point (8 atoms, 75 k-points): 40 s on 16 vCPUs (AMD EPYC).", "HSE06+SOC single point with band energies, 3 runs (8 atoms, 75 k-points): from 3.9 min (bands at 2 k-points) to 4.5 min (bands at 3 k-points) on 32 vCPUs (AMD EPYC), summing to 13 min.", "Together these used 7.2 vCPU-hours."]}}